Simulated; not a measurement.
{"formula": "Cu2Ga2SeS3", "space_group": "C2", "property": "core-level binding energy in X-ray photoemission", "of": {"line": "Cu 2p3/2"}, "method": {"name": "HSE06 without the valence electrons' spin–orbit coupling, with a core electron taken out of one atom in a supercell of 48 atoms, and the valence electrons relaxed (ΔSCF)", "program": "dft", "known_error": "In our tests without moments, this calculation in HSE06 put 15 measured lines of elements past Ti too low by 0.4 to 2.8 eV, so only differences between one element's crystals should be set against measurements."}, "notes": ["The hole leaves the supercell charged. The DFT code adds 0.27 eV for its periodic images, with the electrons' permittivity of 7.8 to 7.9 that it gives in r²SCAN.", "Counted from the valence band's top, an energy tells as much of that top as of the atom's charge, and a spectrum that is counted from the Fermi level would lie higher.", "The energies are the calculation's own, with no measured line to set their scale. In the supercell, the DFT code's search for a lower state of the electrons was off. Satellites, vibrations and surfaces are left out.", "The remaining notes are on the crystal's structure and ground state.", "r²SCAN puts Cu's and Ag's filled d levels too high, so such a compound's gap is typically 0.6 to 1.1 eV too narrow, and can close."], "structure": {"cell": {"a": 11.926, "b": 5.38, "c": 5.397, "beta": 116.67}, "sites": [["Cu", "4c", 0.1324, 0, 0.8679], ["Ga", "4c", 0.1267, 0.4804, 0.3825], ["Se", "2a", 0, 0.7444, 0], ["S", "2b", 0, 0.2353, 0.5], ["S", "4c", 0.2498, 0.2355, 0.2522]], "relaxed_in": "r²SCAN", "starting_structure": "a calculated one from the Open Quantum Materials Database"}, "values": {"binding_energy_from_the_valence_band_top_eV": 929.57, "counted_from": "the valence band's top"}, "ground_state": {"method": "r²SCAN", "program": "dft", "energy_above_hull_meV_per_atom": 5, "magnetic_order": "none"}, "notes_on_the_results": {"notes": ["The same calculation in plain r²SCAN gives 935.56 eV. Part of that difference is the core's own, and alike in all of the element's crystals."]}, "run_times": {"this_property": ["HSE06 single point (8 atoms, 48 k-points): 13 s on 16 vCPUs (AMD EPYC).", "r²SCAN DFPT permittivity and Born charges with their ground state (8 atoms, 200 k-points, 8×8×8 k-mesh for the density and further k-points of its own for the field's response): 62 s on 16 vCPUs (AMD EPYC).", "pydefect, image-charge correction: 1 s on 4 vCPUs (AMD EPYC).", "HSE06 ΔSCF core-level binding energy from a ground state and a spin-polarised core-hole run (48 atoms, 8 k-points): 77 min on 32 vCPUs (AMD EPYC).", "r²SCAN single point (8 atoms, 48 k-points): 5 s on 4 vCPUs (AMD EPYC).", "r²SCAN ΔSCF core-level binding energy from a ground state and a spin-polarised core-hole run (48 atoms, 8 k-points): 99 s on 16 vCPUs (AMD EPYC).", "Together these used 42 vCPU-hours."]}}